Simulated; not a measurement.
{"formula": "EuHgSn", "space_group": "P6_3mc", "property": "Mössbauer parameters", "of": {"nucleus": "119Sn"}, "method": {"name": "r²SCAN", "program": "dft", "known_error": "In our tests its isomer shifts missed 27 measured ones by 0.12 mm/s on average, and its splittings were typically a quarter off, and too large for tin(II)."}, "notes": ["The parameters are for atoms at rest. Velocities are for the γ ray of 23.87 keV. The splitting has the sign of eQVzz, for the excited level's tabulated quadrupole moment Q of −132 mb (Stone, IAEA, INDC(NDS)-0833, 2021).", "The hyperfine field rests on the calculated magnetic order, leaves out its orbital and dipolar parts, and isn't given as a value. At Sb in Pd₂MnSb it was 15% too large (Phys. Rev. C 13, OSTI 7362589).", "The isomer shift is against CaSnO₃ or SnO₂, from the density at the nucleus by a straight line that is fitted to the measured shifts of 27 sites. How well it ranks similar crystals hasn't been tested.", "Spin–orbit coupling is left out, which can move the gradients at and beside Eu, Hg and Sn. In our tests it moved some heavy elements' by next to nothing, and Bi's in Bi₂Se₃ by over half.", "The gradients are those of the magnetic state, whose order, uneven filling of the orbitals or slight distortion can give a site a gradient or an asymmetry that the structure's symmetry forbids.", "The remaining notes are on the crystal's structure and ground state.", "r²SCAN puts Eu's filled 4f levels too high, which narrows the gap of a compound of divalent Eu or closes it, and its volume can be 5% too small.", "r²SCAN can choose the wrong magnetic order in a metal."], "caution": "The crystal's structure or ground state is in some doubt; see the notes after the results.", "structure": {"cell": {"a": 4.919, "c": 7.916}, "sites": [["Eu", "2a", 0, 0, 0], ["Hg", "2b", "1/3", "2/3", 0.1946], ["Sn", "2b", "1/3", "2/3", 0.7841]], "relaxed_in": "r²SCAN", "starting_structure": "a calculated one from the Materials Project"}, "values": {"sites": {"Sn": {"isomer_shift_mm_per_s": 1.99, "quadrupole_splitting_mm_per_s": -0.06, "Vzz_1e21_V_per_m2": 0.78, "asymmetry": 0, "Vzz_axis": "along c (towards a neighbouring Hg)", "contact_hyperfine_field_T": null}}}, "ground_state": {"method": "r²SCAN", "program": "dft", "energy_above_hull_meV_per_atom": 0, "magnetic_order": "ferromagnetic", "kind_of_order_is_decided_in_this_method": false}, "notes_on_the_results": {"notes": ["At Sn the calculation gives a contact hyperfine field of −16.8 T, counted as positive along the crystal's net spin moment.", "By Löwdin's projections, Sn's valence shell holds 1.46 s and 3.30 p electrons, of which the p orbital along the axis of Vzz holds 1.08 electrons, and the two across it 1.11 each on average. These counts move charge from anions to cations, so they compare only between sites with like neighbours, and to about 0.03 electron. In our tests an imbalance of under 0.2 electron followed the gradient poorly. In a few test crystals an s electron was worth about +3.6 mm/s of shift, and a p electron −0.4.", "The remaining notes are on the crystal's structure and ground state.", "Learned potentials relaxed some other structures of this formula and put them higher, and DFT didn't calculate them, so one may still be lower.", "The magnetic order is undecided, since the lowest states are too close to rank with confidence.", "Spin–orbit coupling takes the ground state's density of states at the Fermi level from 0.14 to 0.18 per eV per atom."]}, "run_times": {"this_property": ["r²SCAN single point with electric field gradients, 2 runs (6 atoms, spin-polarised): 39 s (1,352 k-points) and 70 s (3,179 k-points) on 16 vCPUs (AMD EPYC).", "r²SCAN single point (6 atoms, 800 k-points, spin-polarised): 88 s on 4 vCPUs (AMD EPYC).", "Together these used 35 vCPU-minutes."]}}